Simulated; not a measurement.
{"formula": "Ba4OBr6", "space_group": "P6_3mc", "property": "phonon spectrum", "method": {"name": "harmonic phonons by finite displacements in r²SCAN+rVV10", "program": "The DFT code for the forces and phonopy 4.13 for the interpolation, with our own scripts for the force constants and sums", "known_error": "In our tests of r²SCAN on insulators without moments, the highest optical frequency at Γ, without any longitudinal shift, was typically 1.3% from the measured one (91 crystals) and the entropy at 298 K 1.2% (62), with nine in ten within about 6 and 4%, but one soft polar mode was 30% too low."}, "notes": ["The force constants are from frozen waves at 4 distinct wavevectors, on a superlattice that is at least 15 Å across.", "The LO–TO splitting is from Born charges and ε∞ found by perturbation theory with r²SCAN.", "The optical frequencies at Γ are without the shift of the longitudinal modes.", "The sums over the modes are given whether or not the crystal survives to each temperature, and leave out anharmonicity and thermal expansion.", "An instability between the calculated wavevectors could be missed, as could a weak one to a uniform strain.", "The Debye temperature is that of a Debye spectrum with the same mean frequency, and can lie far from the usual one, which rests on the sound waves.", "The dispersion's lines are in the reciprocal axes of the conventional cell, and run from Γ up to the wave that doubles the primitive cell. A point with * is interpolated, which is least sure for the lowest branches, and can make a real mode imaginary. At ζ = 0 the longitudinal modes have their shift for that direction.", "The remaining notes are on the crystal's structure and ground state.", "The gap of a halide in r²SCAN+rVV10 is typically 25 to 35% too narrow, by our tests."], "values": {"has_imaginary_modes": false, "highest_frequency_cm-1": 347, "optical_frequencies_at_gamma_cm-1": [40, 40, 51, 52, 52, 53, 53, 58, 59, 60, 60, 61, 61, 68, 68, 68, 72, 76, 76, 77, 80, 80, 85, 88, 88, 88, 89, 89, 89, 92, 92, 93, 99, 99, 99, 105, 106, 106, 106, 106, 109, 109, 113, 113, 114, 115, 118, 118, 119, 128, 130, 130, 132, 132, 134, 148, 152, 302, 304, 315, 315, 318, 318], "highest_longitudinal_frequency_at_gamma_cm-1": 347, "frequencies_at_zone_boundary_cm-1": {"M": [24, 26, 32, 35, 45, 47, 47, 51, 53, 54, 57, 57, 60, 63, 67, 69, 69, 69, 69, 71, 76, 77, 79, 81, 81, 83, 86, 88, 89, 90, 92, 93, 94, 94, 94, 98, 98, 98, 100, 103, 104, 105, 105, 107, 111, 112, 113, 114, 115, 118, 118, 123, 127, 128, 132, 132, 133, 134, 155, 160, 302, 302, 310, 320, 326, 345], "A": [26, 26, 26, 26, 46, 46, 46, 46, 50, 50, 58, 58, 58, 58, 59, 59, 67, 67, 69, 69, 69, 69, 80, 80, 82, 82, 86, 86, 86, 86, 92, 92, 97, 97, 97, 97, 104, 104, 104, 104, 110, 110, 110, 110, 113, 113, 115, 115, 115, 115, 129, 129, 129, 129, 130, 130, 131, 131, 152, 152, 316, 316, 316, 316, 324, 324], "L": [32, 32, 32, 32, 38, 38, 41, 41, 53, 53, 54, 54, 62, 62, 67, 67, 71, 71, 75, 75, 76, 76, 79, 79, 81, 81, 87, 87, 90, 90, 93, 93, 97, 97, 98, 98, 99, 99, 102, 102, 103, 103, 105, 105, 111, 111, 113, 113, 117, 117, 122, 122, 126, 126, 130, 130, 132, 132, 158, 158, 308, 308, 316, 316, 331, 331]}, "dispersion_cm-1": {"(ζ, 0, 0)": {"ζ = 0": [0, 0, 0, 40, 40, 51, 52, 52, 53, 53, 59, 59, 60, 60, 61, 61, 68, 68, 69, 72, 76, 76, 77, 80, 80, 85, 88, 88, 88, 89, 89, 89, 92, 93, 99, 99, 99, 99, 105, 106, 106, 106, 107, 109, 113, 113, 114, 115, 117, 117, 119, 120, 128, 130, 130, 132, 134, 148, 150, 152, 302, 304, 315, 318, 318, 347], "ζ = 1/4*": [14, 15, 30, 38, 42, 44, 49, 52, 53, 54, 57, 58, 60, 63, 64, 67, 67, 69, 69, 72, 74, 75, 80, 82, 83, 85, 86, 87, 87, 89, 91, 91, 93, 94, 96, 97, 98, 100, 103, 103, 105, 106, 108, 109, 110, 113, 115, 115, 116, 116, 118, 123, 129, 129, 130, 132, 134, 138, 153, 157, 302, 303, 312, 319, 323, 346], "ζ = 1/2": [24, 26, 32, 35, 45, 47, 47, 51, 53, 54, 57, 57, 60, 63, 67, 69, 69, 69, 69, 71, 76, 77, 79, 81, 81, 83, 86, 88, 89, 90, 92, 93, 94, 94, 94, 98, 98, 98, 100, 103, 104, 105, 105, 107, 111, 112, 113, 114, 115, 118, 118, 123, 127, 128, 132, 132, 133, 134, 155, 160, 302, 302, 310, 320, 326, 345]}, "(ζ, ζ, 0)": {"ζ = 0": [0, 0, 0, 40, 40, 51, 52, 52, 53, 53, 59, 59, 60, 60, 61, 61, 68, 68, 69, 72, 76, 76, 77, 80, 80, 85, 88, 88, 88, 89, 89, 89, 92, 93, 99, 99, 99, 99, 105, 106, 106, 106, 107, 109, 113, 113, 114, 115, 117, 117, 119, 120, 128, 130, 130, 132, 134, 148, 150, 152, 302, 304, 315, 318, 318, 347], "ζ = 1/3*": [29, 29, 36, 37, 37, 42, 49, 52, 52, 57, 59, 59, 63, 63, 66, 66, 67, 67, 70, 76, 77, 77, 78, 78, 83, 83, 84, 88, 90, 90, 92, 92, 93, 96, 96, 96, 98, 99, 99, 103, 105, 105, 105, 110, 111, 111, 113, 113, 117, 117, 117, 117, 128, 128, 130, 132, 135, 135, 157, 157, 302, 302, 309, 325, 325, 343], "ζ = 1/2": [24, 26, 32, 35, 45, 47, 47, 51, 53, 54, 57, 57, 60, 63, 67, 69, 69, 69, 69, 71, 76, 77, 79, 81, 81, 83, 86, 88, 89, 90, 92, 93, 94, 94, 94, 98, 98, 98, 100, 103, 104, 105, 105, 107, 111, 112, 113, 114, 115, 118, 118, 123, 127, 128, 132, 132, 133, 134, 155, 160, 302, 302, 310, 320, 326, 345]}, "(0, 0, ζ)": {"ζ = 0": [0, 0, 0, 40, 40, 51, 52, 52, 53, 53, 59, 59, 60, 60, 61, 61, 68, 68, 69, 74, 76, 76, 77, 80, 80, 85, 88, 88, 88, 89, 89, 90, 92, 92, 93, 99, 99, 105, 106, 106, 106, 106, 109, 109, 109, 113, 113, 114, 117, 117, 119, 128, 130, 130, 132, 132, 134, 140, 148, 152, 304, 315, 315, 318, 318, 337], "ζ = 1/4*": [16, 16, 30, 38, 38, 45, 45, 48, 48, 50, 58, 58, 59, 59, 61, 61, 68, 68, 68, 71, 72, 72, 78, 83, 83, 83, 86, 86, 88, 88, 91, 91, 91, 97, 97, 101, 101, 102, 105, 105, 109, 109, 110, 110, 111, 111, 113, 113, 117, 117, 123, 129, 130, 130, 131, 131, 133, 138, 150, 153, 311, 315, 315, 317, 317, 334], "ζ = 1/2": [26, 26, 26, 26, 46, 46, 46, 46, 50, 50, 58, 58, 58, 58, 59, 59, 67, 67, 69, 69, 69, 69, 80, 80, 82, 82, 86, 86, 86, 86, 92, 92, 97, 97, 97, 97, 104, 104, 104, 104, 110, 110, 110, 110, 113, 113, 115, 115, 115, 115, 129, 129, 129, 129, 130, 130, 131, 131, 152, 152, 316, 316, 316, 316, 324, 324]}}, "density_of_states": {"bin_width_cm-1": 20, "percent_of_modes": [1, 7, 11, 16, 22, 20, 11, 3, 0, 0, 0, 0, 0, 0, 0, 5, 3, 0]}, "mean_frequency_cm-1": 109, "mean_frequency_by_element_cm-1": {"Ba": 89, "O": 307, "Br": 89}, "debye_temperature_of_the_mean_frequency_K": 209, "widest_gap_cm-1": 142, "branch_groups": [{"branches": 60, "range_cm-1": [0, 160], "kinetic_energy_percent": {"Br": 60, "Ba": 40}}, {"branches": 6, "range_cm-1": [302, 347], "kinetic_energy_percent": {"O": 95}}], "zero_point_energy_meV_per_atom": 20.3, "vibrational_free_energy_meV_per_atom": {"50 K": 19, "100 K": 11, "200 K": -19, "298 K": -61, "600 K": -234, "1000 K": -522}, "vibrational_entropy_J_per_K_mol_atoms": {"50 K": 8.9, "100 K": 20.8, "200 K": 36.1, "298 K": 45.6, "600 K": 62.7, "1000 K": 75.4}, "isochoric_heat_capacity_J_per_K_mol_atoms": {"50 K": 13.7, "100 K": 20.1, "200 K": 23.3, "298 K": 24.2, "600 K": 24.7, "1000 K": 24.9}, "isochoric_specific_heat_at_298_K_J_per_g_K": 0.254, "mean_on_site_force_constant_N_per_m": {"Ba": 78, "O": 91, "Br": 42}, "rms_displacement_along_one_axis_at_298_K_Å": {"Ba": 0.124, "O": 0.117, "Br": 0.144}, "rms_displacement_along_one_axis_at_0_K_Å": {"Ba": 0.042, "O": 0.063, "Br": 0.053}, "rms_displacement_by_axis_at_298_K_Å": {"Ba": {"c": 0.13, "perpendicular to c": 0.121}, "O": {"c": 0.124, "perpendicular to c": 0.114}, "Br": {"c": 0.151, "perpendicular to c": 0.14}}}, "structure": {"cell": {"a": 10.326, "c": 7.861}, "sites": [["Ba", "2b", "1/3", "2/3", 0], ["Ba", "6c", 0.1989, 0.8011, 0.4179], ["O", "2b", "1/3", "2/3", 0.3189], ["Br", "6c", 0.1413, 0.8587, 0.0228], ["Br", "6c", 0.4703, 0.5297, 0.7106]], "relaxed_in": "r²SCAN+rVV10", "starting_structure": "a calculated one from the Materials Project"}, "ground_state": {"method": "r²SCAN+rVV10", "program": "dft", "energy_above_hull_meV_per_atom": 0, "magnetic_order": "none"}, "notes_on_the_results": {"notes": ["The zone's boundary is listed only where a wave doubles the cell. The softest mode there has 53% of its kinetic energy on Ba and 46% on Br, and moves the atoms mostly along c."]}, "run_times": {"this_property": ["r²SCAN+rVV10 single point (22 atoms, 48 k-points): 37 s on 4 vCPUs (AMD EPYC).", "r²SCAN+rVV10 single point, 62 runs: from 19 s (22 atoms, 48 k-points) to 53 s (44 atoms, 24 k-points) on 16 vCPUs (AMD EPYC), summing to 39 min.", "r²SCAN DFPT permittivity and Born charges with their ground state (22 atoms, 3×3×3 k-mesh, further k-points of its own for the field's response): 23 s on 16 vCPUs (AMD EPYC).", "phonopy, phonon spectrum and thermal properties from given force constants (22 atoms): 3 s on 4 vCPUs (AMD EPYC).", "phonopy, phonon density of states from given force constants (22 atoms): 2 s on 4 vCPUs (AMD EPYC).", "phonopy, phonon dispersion from given force constants (22 atoms): 2 s on 4 vCPUs (AMD EPYC).", "Together these used 10 vCPU-hours."]}}